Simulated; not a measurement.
{"material": "amorphous SiO₂/largely crystalline HfO₂ with an oxide layer of 50% Tb and 50% W", "family": "dipole layers between amorphous silica and largely crystalline hafnia", "design": {"dopant": "W", "codopant": "Tb", "share": 50}, "added_cations_1e14_per_cm2": {"Tb": 3.63, "W": 3.63}, "method": "Learned potentials made this structure. NEP89 quenched the two films, and PET-MAD relaxed them, and then, with every mass set to 25 u, melted the middle of the stack at 5000 K, held it at 3200 K for 4.5 ps, cooled it to 1400 K in 9 ps and then to 100 K, and relaxed it. r²SCAN in our DFT code at 500 eV (PAW, Γ point, dipole correction) then relaxed it for up to 12 steps, towards 0.12 eV/Å. Atoms tagged 0 stayed where the potentials put them, and those tagged 2 moved as one body. The undoped stacks' and crystalline oxides' values were calculated beforehand in our DFT code, with the same PAW files. A threshold shift is the vacuum step of a blank, which is the same stack with a layer of HfO₂, less this stack's. The learned potential is poor for open 4f shells, so it melted Y in place of Tb, and only the DFT relaxation tells the two apart. There Tb is trivalent, with its 4f electrons held in the core, so their levels are left out of the gap.", "check_against_measurements": "This method missed its check: for six elements, differences between mean shifts were 0.32 V off, where 0.25 was allowed and predicting no change gives 0.44. That supports a large change's direction, and not its size. The other quantities are unchecked. No measured shift was compared for Tb. No measured shift was compared for W.", "limits": "There is no silicon channel, gate metal or fixed charge, and the layer was put at the interface by hand. The potentials have no explicit long-range electrostatics. PET-MAD's energies favour large dipoles more than r²SCAN's do, so it probably exaggerates differences between layers. The slab's free faces can set its gap. The melt's height is fixed by an assumed volume for each oxide, which the added thickness mostly repeats.", "note": "This is one small glass. Its step scatters from glass to glass by 0.6 to 1.2 V, depending on the layer, so only the mean of many is a prediction. A state's shares are as our DFT code divides it among the atoms, and another division would give other shares.", "caution": "Some of these results are doubtful; see the notes after them.", "zero_of_the_shifts": "The blank only adds HfO₂ to HfO₂, which should shift nothing, yet its vacuum step lies 0.26 ± 0.05 V from that of the stack with no layer, for an unknown cause. So the zero of these shifts is unsure by about that much, and those from the blank were mostly more negative than the measured ones. This layer's mean shift is negative from the blank and positive from the stack with no layer, so the calculation doesn't show which way it moves a threshold.", "threshold_shift_of_all_cells_V": {"mean": -0.208, "standard_error": 0.063, "cells": 125, "mean_from_the_stack_with_no_layer": 0.048}, "r2SCAN": {"vacuum_step_hafnia_less_silica_eV": -1.106, "slab_gap_eV": 2.841, "highest_filled_state_shares": {"O": 0.93, "Si": 0.0, "Hf": 0.06, "Tb": 0.0, "W": 0.0}, "lowest_empty_state_shares": {"O": 0.37, "Si": 0.0, "Hf": 0.05, "Tb": 0.02, "W": 0.56}, "threshold_shift_V": -0.16, "largest_force_left_eV_per_angstrom": 0.118, "dopants": {"Tb": {"effective_coordination_number": 5.48, "oxygen_bond_angstrom": 2.272, "share_of_its_oxygens_on_Si": 0.45, "share_of_its_oxygens_on_Hf": 0.45}, "W": {"effective_coordination_number": 4.44, "oxygen_bond_angstrom": 1.824, "share_of_its_oxygens_on_Si": 0.21, "share_of_its_oxygens_on_Hf": 0.42}}, "Si_O_Si_bridges": 41, "oxygens_on_one_Si": 14, "O_O_bonds": 0}, "structure_from_the_learned_potentials": {"cell_angstrom": [10.5, 10.5, 30.0], "elements": "O O Si O O O O O O Si Si O Si Si Si O O O Si O O O Si O O O Si Si O O Si O O O Si O Si O O Si O O O O O Si O Si O Si Si O O Si Si Si O O O O O Si O O O O Si Si O O O O Hf O O Hf Hf O O Hf O O O Hf O O O O O O O O O Hf O O O Hf Hf O O Hf O Hf O O Hf O Hf O Hf O O O Hf O Hf Hf O O O O O Hf Hf O Hf Hf Hf Hf O O O O O O Hf O O O O Hf O O O O O O O O O O O O Tb W O O O W W O O O Tb Tb Tb W O O", "tags": "01111011100000101111101111100001011011100010001001100011011011101101010121122121111122211211222211222111122221212111122222112112111111221122222211111111111111111111111111", "positions_angstrom": [[4.499, 5.243, 8.064], [1.764, 2.405, 9.847], [6.6, 4.738, 11.692], [6.813, 7.304, 14.989], [2.582, 8.26, 11.636], [5.368, 9.921, 7.894], [6.123, 3.394, 12.464], [6.491, 0.859, 12.62], [0.053, 5.936, 10.319], [0.792, 3.009, 8.715], [7.914, 2.068, 6.44], [8.447, 5.785, 8.574], [2.76, 0.124, 5.7], [0.438, 2.083, 5.93], [8.925, 5.904, 10.112], [2.792, 8.955, 5.286], [9.308, 6.82, 13.945], [8.072, 4.782, 10.946], [7.723, 6.93, 13.707], [9.944, 9.317, 11.899], [8.505, 7.391, 10.62], [0.823, 3.657, 5.545], [3.935, 8.617, 10.791], [5.731, 0.969, 9.898], [1.725, 0.404, 11.792], [10.112, 1.666, 11.829], [0.176, 0.146, 11.333], [3.788, 9.513, 8.087], [1.086, 4.467, 7.996], [6.609, 2.054, 5.435], [2.963, 7.455, 6.117], [4.512, 7.308, 9.976], [4.731, 3.863, 5.81], [4.007, 7.269, 13.624], [4.293, 5.734, 9.651], [4.02, 1.155, 5.281], [1.41, 5.479, 11.093], [7.63, 9.862, 10.746], [4.99, 9.262, 11.788], [8.201, 5.135, 7.116], [9.337, 1.757, 5.687], [6.716, 5.608, 6.548], [7.621, 8.373, 12.859], [8.079, 3.522, 7.144], [2.84, 0.066, 7.319], [6.01, 0.874, 8.31], [5.444, 5.032, 10.585], [5.057, 2.26, 5.968], [9.622, 5.495, 6.346], [9.385, 1.885, 10.342], [5.664, 2.102, 13.357], [3.342, 8.028, 7.594], [1.396, 0.926, 5.24], [5.08, 5.308, 6.535], [2.536, 7.41, 13.041], [10.165, 5.704, 17.116], [7.493, 1.018, 7.631], [10.083, 0.449, 9.825], [9.917, 8.909, 17.32], [1.676, 6.366, 6.134], [2.738, 5.418, 10.146], [6.834, 0.731, 11.042], [9.827, 3.126, 9.434], [4.261, 6.503, 5.737], [3.429, 9.638, 9.646], [0.888, 6.424, 16.327], [0.707, 5.04, 6.484], [8.454, 8.718, 11.494], [0.707, 1.94, 7.512], [0.891, 4.013, 11.645], [5.08, 1.998, 7.58], [4.212, 1.543, 13.639], [9.098, 4.631, 23.221], [3.914, 4.456, 18.976], [8.934, 7.354, 20.843], [3.847, 2.044, 24.327], [7.347, 2.045, 24.329], [5.59, 2.063, 20.362], [5.596, 5.993, 24.702], [10.417, 7.808, 15.282], [5.224, 8.787, 17.452], [5.661, 4.826, 21.141], [7.458, 5.05, 18.786], [9.093, 8.863, 19.501], [0.343, 8.767, 22.945], [9.099, 3.189, 24.751], [3.846, 8.766, 22.942], [3.931, 10.3, 19.14], [5.563, 10.06, 21.146], [3.85, 6.045, 22.743], [0.256, 9.893, 15.22], [3.437, 7.506, 19.568], [7.341, 8.765, 22.944], [9.091, 9.879, 23.228], [7.344, 6.047, 22.743], [9.092, 0.745, 24.701], [2.05, 0.966, 16.206], [0.179, 6.11, 20.647], [5.594, 9.883, 23.232], [7.351, 3.516, 22.935], [2.096, 3.186, 24.745], [0.37, 1.442, 20.494], [4.096, 9.838, 15.136], [3.972, 10.347, 17.015], [9.11, 4.787, 20.988], [0.347, 6.047, 22.742], [5.599, 4.633, 23.22], [5.595, 0.748, 24.708], [0.343, 7.29, 24.332], [5.629, 7.24, 20.627], [3.845, 7.291, 24.331], [7.391, 7.683, 18.895], [9.091, 8.435, 24.756], [2.042, 5.288, 21.042], [9.036, 3.635, 18.851], [2.198, 10.04, 21.138], [7.317, 6.069, 20.527], [0.345, 2.043, 24.325], [2.094, 5.991, 24.698], [3.849, 3.515, 22.933], [2.095, 0.744, 24.698], [0.343, 0.796, 22.742], [10.237, 5.56, 18.736], [7.217, 0.994, 20.668], [7.341, 7.29, 24.332], [10.079, 1.376, 16.974], [3.896, 1.108, 20.728], [2.094, 9.878, 23.226], [5.676, 8.863, 19.428], [3.983, 5.846, 20.605], [2.238, 2.116, 20.716], [9.146, 10.157, 21.058], [9.23, 2.311, 14.769], [0.336, 2.865, 19.153], [3.852, 0.796, 22.744], [2.094, 8.434, 24.754], [2.171, 8.983, 19.479], [0.538, 7.91, 19.751], [7.342, 0.796, 22.745], [0.347, 3.516, 22.931], [5.592, 8.438, 24.76], [2.098, 4.63, 23.22], [9.095, 5.993, 24.7], [5.597, 3.191, 24.746], [3.471, 3.094, 11.728], [1.557, 8.191, 14.086], [1.734, 6.087, 12.55], [7.832, 1.947, 10.614], [2.193, 9.338, 17.425], [8.756, 2.186, 20.293], [6.402, 2.392, 14.831], [6.878, 5.84, 12.87], [7.788, 2.558, 17.472], [7.659, 0.121, 15.803], [0.787, 2.838, 15.676], [7.868, 1.839, 15.803], [2.668, 3.868, 16.472], [9.914, 4.145, 16.787], [1.58, 2.275, 13.65], [0.528, 10.383, 16.998], [1.898, 2.5, 11.8], [4.527, 1.906, 17.344], [0.472, 10.482, 19.032], [8.921, 6.607, 16.589], [5.474, 8.81, 13.815], [6.81, 6.549, 17.083], [2.429, 0.186, 14.047], [4.17, 3.701, 17.378], [5.395, 4.736, 16.628], [7.332, 10.134, 19.196]]}, "structure_after_r2SCAN": {"cell_angstrom": [10.5, 10.5, 30.0], "elements": "O O Si O O O O O O Si Si O Si Si Si O O O Si O O O Si O O O Si Si O O Si O O O Si O Si O O Si O O O O O Si O Si O Si Si O O Si Si Si O O O O O Si O O O O Si Si O O O O Hf O O Hf Hf O O Hf O O O Hf O O O O O O O O O Hf O O O Hf Hf O O Hf O Hf O O Hf O Hf O Hf O O O Hf O Hf Hf O O O O O Hf Hf O Hf Hf Hf Hf O O O O O O Hf O O O O Hf O O O O O O O O O O O O Tb W O O O W W O O O Tb Tb Tb W O O", "tags": "01111011100000101111101111100001011011100010001001100011011011101101010121122121111122211211222211222111122221212111122222112112111111221122222211111111111111111111111111", "positions_angstrom": [[4.499, 5.243, 8.064], [1.841, 2.375, 9.755], [6.698, 4.813, 11.733], [7.109, 7.263, 15.031], [2.591, 8.115, 11.52], [5.368, 9.921, 7.894], [6.268, 3.51, 12.58], [6.518, 0.928, 12.602], [0.101, 5.869, 10.282], [0.792, 3.009, 8.715], [7.914, 2.068, 6.44], [8.447, 5.785, 8.574], [2.76, 0.124, 5.7], [0.438, 2.083, 5.93], [8.977, 5.911, 10.094], [2.792, 8.955, 5.286], [9.577, 6.944, 13.962], [8.148, 4.806, 10.96], [8.002, 6.979, 13.721], [10.033, 9.302, 11.861], [8.587, 7.414, 10.589], [0.823, 3.657, 5.545], [3.955, 8.587, 10.77], [5.78, 0.977, 9.901], [1.839, 0.341, 11.703], [10.223, 1.627, 11.835], [0.272, 0.118, 11.298], [3.788, 9.513, 8.087], [1.086, 4.467, 7.996], [6.609, 2.054, 5.435], [2.963, 7.455, 6.117], [4.611, 7.331, 9.935], [4.731, 3.863, 5.81], [3.993, 6.954, 13.485], [4.367, 5.746, 9.659], [4.02, 1.155, 5.281], [1.454, 5.446, 11.078], [7.652, 9.869, 10.772], [4.908, 9.233, 11.883], [8.201, 5.135, 7.116], [9.337, 1.757, 5.687], [6.716, 5.608, 6.548], [7.763, 8.406, 12.878], [8.079, 3.522, 7.144], [2.84, 0.066, 7.319], [6.01, 0.874, 8.31], [5.52, 5.078, 10.629], [5.057, 2.26, 5.968], [9.622, 5.495, 6.346], [9.45, 1.868, 10.377], [5.897, 2.183, 13.473], [3.342, 8.028, 7.594], [1.396, 0.926, 5.24], [5.08, 5.308, 6.535], [2.542, 7.326, 12.953], [10.649, 5.825, 17.094], [7.493, 1.018, 7.631], [10.133, 0.446, 9.811], [10.433, 9.041, 17.346], [1.676, 6.366, 6.134], [2.826, 5.437, 10.19], [6.879, 0.762, 11.051], [9.869, 3.128, 9.484], [4.261, 6.503, 5.737], [3.458, 9.64, 9.651], [1.308, 6.592, 16.256], [0.707, 5.04, 6.484], [8.532, 8.736, 11.478], [0.707, 1.94, 7.512], [1.118, 3.939, 11.612], [5.08, 1.998, 7.58], [4.46, 1.757, 13.959], [9.668, 4.704, 23.196], [4.482, 4.538, 18.931], [9.508, 7.437, 20.845], [4.417, 2.118, 24.301], [7.917, 2.119, 24.303], [6.137, 2.121, 20.346], [6.166, 6.067, 24.676], [10.71, 7.966, 15.323], [5.787, 8.856, 17.406], [6.219, 4.91, 21.114], [8.0, 5.12, 18.79], [9.632, 8.925, 19.496], [0.913, 8.841, 22.92], [9.67, 3.262, 24.725], [4.416, 8.84, 22.917], [4.492, 10.374, 19.072], [6.113, 10.128, 21.116], [4.421, 6.119, 22.718], [0.705, 10.029, 15.248], [4.022, 7.584, 19.509], [7.911, 8.839, 22.918], [9.661, 9.953, 23.203], [7.915, 6.12, 22.718], [9.662, 0.819, 24.675], [2.531, 1.067, 16.159], [0.745, 6.19, 20.618], [6.164, 9.957, 23.206], [7.921, 3.59, 22.909], [2.666, 3.26, 24.719], [0.912, 1.56, 20.491], [4.444, 9.735, 15.081], [4.533, 10.385, 16.946], [9.673, 4.873, 20.964], [0.917, 6.121, 22.716], [6.169, 4.707, 23.194], [6.165, 0.822, 24.682], [0.914, 7.364, 24.306], [6.175, 7.322, 20.62], [4.415, 7.365, 24.306], [7.93, 7.755, 18.928], [9.661, 8.508, 24.73], [2.61, 5.38, 21.016], [9.571, 3.717, 18.826], [2.817, 10.07, 21.109], [7.877, 6.157, 20.528], [0.915, 2.117, 24.3], [2.664, 6.065, 24.672], [4.419, 3.589, 22.908], [2.665, 0.818, 24.673], [0.913, 0.87, 22.716], [10.756, 5.682, 18.704], [7.768, 1.067, 20.641], [7.911, 7.364, 24.307], [10.636, 1.54, 17.001], [4.445, 1.158, 20.698], [2.664, 9.952, 23.201], [6.211, 8.939, 19.414], [4.545, 5.92, 20.576], [2.793, 2.173, 20.72], [9.714, 10.246, 21.024], [9.698, 2.454, 14.774], [0.892, 3.021, 19.198], [4.423, 0.87, 22.718], [2.665, 8.508, 24.728], [2.74, 9.05, 19.436], [1.107, 7.993, 19.732], [7.912, 0.87, 22.719], [0.917, 3.59, 22.906], [6.162, 8.511, 24.735], [2.669, 4.704, 23.194], [9.665, 6.067, 24.674], [6.168, 3.264, 24.721], [3.723, 2.754, 11.574], [1.763, 8.272, 14.009], [1.597, 6.082, 12.552], [7.902, 1.957, 10.643], [2.732, 9.45, 17.39], [9.293, 2.268, 20.257], [6.854, 2.371, 14.828], [7.042, 5.97, 12.862], [8.304, 2.645, 17.458], [8.305, 0.192, 15.851], [1.292, 2.966, 15.6], [8.358, 1.916, 15.794], [3.169, 3.973, 16.456], [10.417, 4.267, 16.764], [1.854, 2.219, 13.538], [1.071, 10.533, 17.016], [2.079, 2.385, 11.685], [5.028, 1.961, 17.305], [1.072, 10.617, 19.01], [9.37, 6.72, 16.612], [5.516, 8.393, 13.791], [7.259, 6.598, 17.138], [2.779, 0.182, 14.017], [4.682, 3.758, 17.334], [5.919, 4.753, 16.56], [7.878, 10.203, 19.177]]}, "notes_on_the_results": {"known_limit": "Where our DFT code holds a lanthanide's 4f shell in the core, it uses pslibrary's PAW files with an added f projector. That projector was set by agreement with VASP, so a repeat in VASP isn't wholly independent. "}, "run_times": ["melt and quench of 2 cells with the learned potential PET-MAD, 64 runs (170 atoms): 2,822 to 5,839 s each on 4 vCPUs (AMD EPYC, Intel Xeon).", "r²SCAN relaxation in our DFT code, 128 runs (170 atoms): 163 to 1,241 s each on 16 vCPUs (AMD EPYC, Intel Xeon).", "HSE06 single point in our DFT code, 3 runs (170 atoms): 606 to 1,069 s each on 16 vCPUs (AMD EPYC, Intel Xeon)."]}